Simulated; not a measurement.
{"formula": "CaLa2HfO6", "space_group": "R3", "property": "large polarons", "method": {"name": "r²SCAN, by Fröhlich's model and Feynman's solution of it, from the band masses, the Born charges and the vibrations at Γ", "program": "dft", "known_error": "In our tests on six simple semiconductors and halides, the electrons' coupling lay within 20% of the value that follows from measurements in five (listed by Devreese, arXiv:cond-mat/0004497) and was half of it in CuCl (whose measured phonon we took from memory), and holes, edges of d or f bands and compounds of Pb, Bi or Po weren't tested."}, "notes": ["Spin–orbit coupling is left out. Where an edge is made of the levels of Hf, other than s levels, it can change that carrier's mass severalfold, and the other values change with the mass.", "Masses are in electron masses, at the polar phonons' energy from each band edge, and α is the Fröhlich coupling. The model leaves out short-range forces, which can trap a carrier whatever its α.", "Here k is in the reciprocal vectors of the cell that is given.", "The remaining notes are on the crystal's structure and ground state.", "The gap in r²SCAN is typically 20 to 30% too narrow, by our tests."], "structure": {"cell": {"a": 5.916, "c": 14.684}, "sites": [["Ca", "3a", 0, 0, 0], ["La", "3a", 0, 0, 0.2313], ["La", "3a", 0, 0, 0.73], ["Hf", "3a", 0, 0, 0.5034], ["O", "9b", 0.0325, 0.7429, 0.597], ["O", "9b", 0.0631, 0.3349, 0.1027]], "relaxed_in": "r²SCAN", "starting_structure": "a calculated one from the Alexandria database"}, "values": {"electron_frohlich_coupling": 3.33, "electron_polaron_binding_meV": 230, "electron_polaron_mass_m_e": null, "hole_frohlich_coupling": 5.18, "hole_polaron_binding_meV": 362, "hole_polaron_mass_m_e": null, "mean_longitudinal_polar_phonon_meV": 65}, "ground_state": {"method": "r²SCAN", "program": "dft", "energy_above_hull_meV_per_atom": 27, "magnetic_order": "none"}, "notes_on_the_results": {"notes": ["ε∞ is 4.16 and ε₀ is 21.0, and 1/ε∞ − 1/ε₀, as a mean over directions, is 0.193. The longitudinal polar modes that screen most lie between 49 and 77 meV.", "Electrons, at Γ: the conductivity mass is 2.4, and α uses ⟨√m⟩² = 1.4. Summed over the polar modes, α is 3.33, and with a mean phonon of 66 meV the length √(ħ/2mω) is 6.4 Å. The polaron is bound by 230 meV, and its mass is 5.5. With the band's anisotropy, the coupling adds to the polaron's mass, to first order, as α = 3.89 would in a round band. By direction and band, the masses run from about 0.65 to 2.3 or more, so one mass stands for them only roughly. Many carriers would lie further from the edge than the band was followed, so the conductivity mass and the polaron's mass are rough. The band is no ellipsoid, and by a rough estimate its warping could change the polaron's mass by a tenth to a fifth. Another valley at a point near k = (0.51, −0.1, 0.71), 0.05 eV further from the gap, is left out. By another interpolation of the bands, summed over the whole zone with any other valleys, the conductivity mass is about 6.6 instead, so the polaron's mass counts as no value.", "Holes, at a point near k = (0.48, −0.42, 0.34): the conductivity mass is 3.4, and α uses ⟨√m⟩² = 3.3. Summed over the polar modes, α is 5.18, and with a mean phonon of 65 meV the length √(ħ/2mω) is 4.2 Å. The polaron is bound by 362 meV, and its mass is 20. With the band's anisotropy, the coupling adds to the polaron's mass, to first order, as α = 6.27 would in a round band. By direction and band, the masses run from about 1.7 to 14 or more, so one mass stands for them only roughly. The polaron's mass counts as no value, since at so strong a coupling it rises steeply with any error in α, and the carrier may trap itself. Another valley at Γ, 0.11 eV further from the gap, is left out.", "Each band within 0.12 eV of an edge is calculated out to 0.4 Å⁻¹ from it, and interpolated smoothly between the calculated directions. The conductivity mass is from the carriers' mean squared speed in those bands, by Boltzmann's weights. Their kT is set to two fifths of the phonons' energy, so that a parabolic band's current would be carried at that energy.", "For the coupling and the range of masses, a band is taken as a parabola in each direction, which understates α and the polaron's mass where it flattens further out. Where it doesn't reach the phonons' energy, the parabola is fitted where it comes nearest to that, and is rough. In the coupling, a split-off band counts by its Boltzmann factor at 300 K, or is left out if it's over 0.04 eV away and flat in some direction. A polaron's mass is the conductivity mass times the factor that Feynman's whole solution gives for the ellipsoid that best fits its band.", "The remaining notes are on the crystal's structure and ground state.", "The crystal lies 27 meV per atom above another structure of this formula, one from OQMD in space group P2_1/c."]}, "run_times": {"this_property": ["r²SCAN DFPT Γ-point phonons, permittivity and Born charges with their ground state (10 atoms, 4×4×4 k-mesh, further k-points of its own for the field's response): 23 s on 16 vCPUs (Intel Xeon).", "r²SCAN single point with band energies, 8 runs (10 atoms, 4×4×4 k-mesh): from 7 s (bands at 3 k-points) to 41 s (bands at 77 k-points) on 4 vCPUs (Intel Xeon), summing to 2.1 min.", "r²SCAN single point with band energies (10 atoms, 4×4×4 k-mesh, bands at 393 k-points): 21 s on 16 vCPUs (Intel Xeon).", "Together these used 20 vCPU-minutes."]}}